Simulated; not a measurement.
{"formula": "Cs2Zn3Te4", "space_group": "Ibam", "property": "electric field gradients and quadrupole couplings", "method": {"name": "r²SCAN+rVV10", "program": "dft", "known_error": "In our tests on 74 crystals, 83 quadrupole couplings of various elements lay typically 10% from the measured ones, and within 25% four times in five, though small ones can be far off."}, "notes": ["The gradients are for atoms at rest. Vzz is the tensor's principal value of largest size. A coupling is the size of eQVzz/h, for the isotope's tabulated quadrupole moment Q (Stone, IAEA, INDC(NDS)-0833, 2021). A site's number counts its element's sites in the structure's order.", "Spin–orbit coupling is left out, which can move the gradients at and beside Te. In our tests it moved some heavy elements' by next to nothing, and Bi's in Bi₂Se₃ by over half.", "The remaining notes are on the crystal's structure and ground state.", "The gap in r²SCAN+rVV10 is typically 20 to 30% too narrow, by our tests.", "With spin–orbit coupling a gap in r²SCAN+rVV10 is usually too narrow, so it needn't be nearer the real one than the gap without."], "caution": "Some of these results are doubtful; see the notes after them.", "structure": {"cell": {"a": 6.375, "b": 12.622, "c": 15.197}, "sites": [["Cs", "8j", 0.2313, 0.3779, 0], ["Zn", "4a", 0, 0, 0.25], ["Zn", "8g", 0, 0.2682, 0.25], ["Te", "16k", 0.2275, 0.1301, 0.1501]], "relaxed_in": "r²SCAN+rVV10", "starting_structure": "a calculated one from the Open Quantum Materials Database"}, "values": {"sites": {"Cs": {"Vzz_1e21_V_per_m2": -2.22, "asymmetry": 0.68, "isotope": "133Cs", "quadrupole_coupling_size_MHz": 0.184, "highest_NQR_line_MHz": 0.038}, "Zn1": {"Vzz_1e21_V_per_m2": 0.22, "asymmetry": 0.33, "Vzz_axis": "along c", "isotope": "67Zn", "quadrupole_coupling_size_MHz": 0.651, "highest_NQR_line_MHz": 0.191}, "Zn2": {"Vzz_1e21_V_per_m2": -1.94, "asymmetry": 0.73, "Vzz_axis": "at 30° to its shortest bond (to Te)", "isotope": "67Zn", "quadrupole_coupling_size_MHz": 5.73, "highest_NQR_line_MHz": 1.59}, "Te": {"Vzz_1e21_V_per_m2": 11.8, "asymmetry": 0.97}}}, "ground_state": {"method": "r²SCAN+rVV10", "program": "dft", "energy_above_hull_meV_per_atom": 0, "magnetic_order": "none"}, "notes_on_the_results": {"notes": ["Where the asymmetry is near 1, Vzz's sign and axis say little."]}, "run_times": {"this_property": ["r²SCAN+rVV10 single point with electric field gradients (18 atoms, 81 k-points): 26 s on 16 vCPUs (Intel Xeon)."]}}